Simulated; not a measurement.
{"formula": "Ba5In", "space_group": "C2/m", "property": "electric field gradients and quadrupole couplings", "method": {"name": "r²SCAN", "program": "dft", "known_error": "These runs use the DFT code's usual PAW data, as the ground state did."}, "notes": ["The gradients are for atoms at rest. Vzz is the tensor's principal value of largest size. A coupling is the size of eQVzz/h, for the isotope's tabulated quadrupole moment Q (Stone, IAEA, INDC(NDS)-0833, 2021). A site's number counts its element's sites in the structure's order.", "Spin–orbit coupling is left out, which can move the gradients at and beside In. In our tests it moved some heavy elements' by next to nothing, and Bi's in Bi₂Se₃ by over half.", "The gradients are those of the magnetic state, whose order, uneven filling of the orbitals or slight distortion can give a site a gradient or an asymmetry that the structure's symmetry forbids. Where it makes a site's atoms differ, the largest is given. An NQR line leaves out the hyperfine field of that order, which would split it."], "caution": "Some of these results are doubtful; see the notes after them.", "structure": {"cell": {"a": 15.44, "b": 4.479, "c": 10.846, "beta": 113.97}, "sites": [["Ba", "2a", 0, 0, 0], ["Ba", "4i", 0.3412, 0, 0.2283], ["Ba", "4i", 0.371, 0, 0.6268], ["In", "2c", 0, 0, 0.5]], "relaxed_in": "r²SCAN", "starting_structure": "a calculated one from the Alexandria database"}, "values": {"sites": {"Ba1": {"Vzz_1e21_V_per_m2": 3.15, "asymmetry": 0.31, "isotope": "137Ba", "quadrupole_coupling_size_MHz": 18.0, "highest_NQR_line_MHz": 9.12}, "Ba2": {"Vzz_1e21_V_per_m2": -3.25, "asymmetry": 0.75, "isotope": "137Ba", "quadrupole_coupling_size_MHz": 18.6, "highest_NQR_line_MHz": 10.1}, "Ba3": {"Vzz_1e21_V_per_m2": 10.0, "asymmetry": 0.16, "isotope": "137Ba", "quadrupole_coupling_size_MHz": 57.2, "highest_NQR_line_MHz": 28.7}, "In": {"Vzz_1e21_V_per_m2": 2.88, "asymmetry": 0.89, "Vzz_axis": "along b", "isotope": "115In", "quadrupole_coupling_size_MHz": 53.8, "highest_NQR_line_MHz": 8.37}}}, "ground_state": {"method": "r²SCAN", "program": "dft", "energy_above_hull_meV_per_atom": null, "magnetic_order": "antiferromagnetic", "kind_of_order_is_decided_in_this_method": false}, "notes_on_the_results": {"notes": ["At Ba1, Ba2 and Ba3, a coarser mesh of k-points may change the gradient by up to a quarter, or by 0.04 × 10²¹ V/m² where it is small.", "Where the asymmetry is near 1, Vzz's sign and axis say little.", "The remaining notes are on the crystal's structure and ground state.", "The magnetic order is undecided, since the lowest states are too close to rank with confidence. DFT often gives a metal weak moments that the real one lacks, so this one's may not be real.", "We don't give the energy above the hull, which is in doubt."]}, "run_times": {"this_property": ["r²SCAN single point with electric field gradients (12 atoms, 300 k-points, spin-polarised): 4.1 min on 16 vCPUs (Intel Xeon).", "r²SCAN single point with electric field gradients on a coarser k-mesh as a check (12 atoms, 144 k-points, spin-polarised): 40 s on 16 vCPUs (Intel Xeon).", "Together these used 76 vCPU-minutes."]}}